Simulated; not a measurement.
{"fragment": "MoCl", "formula": "MoCl", "face": "tetragonal MoSi₂(110)", "about": "Part of a network of reactions for the thermal atomic layer deposition of MoSi2 on itself. The slab was cut from the crystal at rev-vdW-DF2's lattice (a = 3.215, c = 7.867 Å), and is 6.8 Å thick, with its lowest 50% of atoms held and Mo and Si outermost. In rev-vdW-DF2 its surface energy is 8% above that of the lowest face that was tried, (112), at chemical potentials midway between those of the film's equilibria with its two neighbouring solids. In rev-vdW-DF2's tests of this slab with Cl, CO and an adatom, a finer k-mesh than the energies' moved an energy of adsorption by up to 0.005 eV (0.2%), a wider cell (where the site was the same) by 0.007 eV (0.3%), and more held layers by 0.04 eV (2.1%), where the percentages are of those energies' mean size. The film is taken to be this form of the crystal, though it may grow in another, or be amorphous.", "method": "Plane-wave PAW DFT. rev-vdW-DF2 made the structures and vibrations, from starts that learned potentials proposed, and r²SCAN+rVV10, optB88-vdW and RPBE are single points on those structures. optB88-vdW is close kin to rev-vdW-DF2, so their agreement shows little, and RPBE has no dispersion, so it binds large fragments too weakly. A star marks what is adsorbed. Each fragment is alone in its cell on a clean face, where a film that grows is crowded and rough. Energies are electronic, with no zero-point energy unless they say so. The slab is Mo28Si56, with its lowest 42 atoms held, in a cell of 1.25 nm² by 25 Å, with a dipole correction. Its k-mesh is 2×2 shifted for structures and 3×3 for energies, which are extrapolated from a Gaussian smearing of 0.2 eV. Each energy had a search for lower electronic states. rev-vdW-DF2's also tested for a magnet, and the other methods have spin only where it found one. Free molecules and solids were relaxed in rev-vdW-DF2 too, in cells and meshes of their own, and each method has one cutoff for them and the slab. Atoms count as bonded within 1.22 times the sum of their covalent radii plus 0.1 Å, and hollows of different stacking aren't told apart. Wavenumbers are with the slab held still, so by the reduced mass the stretch of a bond to one of its atoms is too low, by up to about half where that atom is much the lighter.", "search": "The learned potential PET-MAD relaxed 40 starts, which were made by docking it at random sites. It then tried 16 changes to the lowest. Another learned potential relaxed 48 more starts. DFT relaxed 5 of the proposed structures.", "known_errors": ["Against 9 binding energies of H, O and small molecules on Ru, Rh and Ir, derived from measurements, the mean absolute error was 0.33 eV (29% of the mean size) in rev-vdW-DF2, 0.49 (43%) in r²SCAN+rVV10, 0.33 (29%) in optB88-vdW and 0.29 (25%) in RPBE. In rev-vdW-DF2, all of them were too strong. RPBE's error is mostly that of NH₃ and two alkanes, which it binds too weakly or not at all. In rev-vdW-DF2, 7 differences between them of over 0.2 eV (0.61 on average) were 25% off, and 100% had the right sign. So rev-vdW-DF2 missed our pass mark (0.2 eV and 25%, with differences under 50% off and 85% right in sign). Trends between faces are barely tested. No measured case had a halogen, a precursor or a large ligand, or was on Mo or a compound.", "In all 26 whole reactions that were checked against tabulated enthalpies (of metal halides, carbonyls and RuO₄), all four methods put the way from the gaseous precursor to the film too far uphill, by a mean 1.6 to 1.9 eV a molecule (47% to 57% of the mean size). Their spread doesn't show this error, and how it's shared among the steps is unknown.", "A random 75 early fragments were searched again, about three times as hard and from another seed. In rev-vdW-DF2 that found a state over 0.1 eV lower (3% of a mean formation energy) in 6 of them, by at most 0.8 eV. The larger ones among them had had about 50 to 65 starts on PET-MAD, where later ones have 112."], "formation_energy_eV": {"reaction": "Mo(solid) + HCl(g) → MoCl* + 0.5 H2(g)", "rev-vdW-DF2": -0.24, "r²SCAN+rVV10": -0.25, "optB88-vdW": -0.4, "RPBE": -0.15, "range": "0.25 eV, 96% of their mean size (0.16 eV without RPBE)", "signs": "agree"}, "in_rev-vdW-DF2": {"bonded": "Mo to 2 Mo and 2 Si", "bonds_to_the_slab_Å": {"Mo1–Si(s)": [2.36, 2.44], "Mo1–Mo(s)": [2.41, 3.46]}, "own_bonds_Å": {"Mo1–Cl2": 2.3}, "bader_charge_e": -0.13, "bader_charges_e": {"Mo1": 0.45, "Cl2": -0.57}, "work_function_eV": {"clean": 4.45, "with_it": 5.1}, "d_band_centre_of_the_bonded_atoms_when_clean_eV": -0.11, "largest_move_of_a_slab_atom_Å": 0.29, "wavenumbers_cm-1": "42 47 129 174 203 383", "poses_and_their_eV_above_it_on_the_structures_mesh": [["Mo to 2 Mo and 2 Si", 0.0], ["Mo to 1 Mo and 2 Si", 0.02], ["Mo to 2 Mo and 2 Si; Cl to 1 Mo", 0.19]], "structure_Å": "Mo1 0.00 0.00 1.75; Cl2 0.95 -0.06 3.84; Si(s) -1.28 1.41 0.23; Si(s) -0.37 -1.48 -0.05; Mo(s) -2.85 -0.75 -0.07; Mo(s) 1.39 0.77 -0.07"}, "run_times": ["a search for a fragment's poses with the learned potential PET-MAD (86 atoms): 108 s on 16 vCPUs (AMD EPYC).", "relaxations with a learned potential, and not DFT (86 atoms): 5 s on one shared H100.", "rev-vdW-DF2 relaxation of a slab, 6 runs (84 to 86 atoms): 23 to 325 s each on 16 vCPUs (AMD EPYC, Intel Xeon).", "rev-vdW-DF2 single point on a slab, with a search for lower electronic states, 3 runs (84 to 86 atoms): 23 to 471 s each on 16 vCPUs (AMD EPYC, Intel Xeon).", "r²SCAN+rVV10 single point on a slab, with a search for lower electronic states, 2 runs (84 to 86 atoms): 89 to 107 s each on 16 vCPUs (AMD EPYC).", "optB88-vdW single point on a slab, with a search for lower electronic states, 2 runs (84 to 86 atoms): 34 to 122 s each on 16 vCPUs (AMD EPYC, Intel Xeon).", "RPBE single point on a slab, with a search for lower electronic states, 2 runs (84 to 86 atoms): 35 to 37 s each on 16 vCPUs (AMD EPYC).", "rev-vdW-DF2 force constants of an adsorbate by finite differences in the DFT code (86 atoms): 121 s on 16 vCPUs (AMD EPYC)."]}